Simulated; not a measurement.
{"material": "amorphous Dy₀.₈Si₀.₂O₁.₆ on GaN", "family": "amorphous insulators on GaN and silicon carbide", "design": {"channel": "GaN", "host": "Dy", "guest": "Si", "share": 0.2, "nitrogen": 0}, "what": "one periodic stack of amorphous Dy₀.₈Si₀.₂O₁.₆ and GaN(0001), with two interfaces", "formula": "Dy32Ga120H18N120O73Si8", "method": "Quenched from the melt with the learned potential PET-MAD, and partly relaxed in r²SCAN (our DFT code) with the channel's inner planes held. The barriers use this stack's line-up, HSE06 edges for the channel, and dielectric-dependent PBE0 edges for the vibrating glass. The channel is two mirrored halves, whose backs are capped with hydrogen and face each other across a gap.", "check_against_measurements": {"summary": "Barriers for holes were compared with 18 photoemission values from three groups, mostly of simple oxides on GaN. A change of insulator within one group's values was 0.63 eV off, against 1.03 eV for predicting no change, but among the metal oxides alone it was hardly better than predicting no change. Barriers for electrons failed the same check (1.6 eV off, no better than no change), and oxynitrides, the interface's own dipole and the other properties are unchecked.", "properties": {"barrier for holes": {"bar": "missed, with an error in a change of 0.63 eV, where 0.5 was allowed and predicting no change gives 1.03", "least_change_taken_as_resolved": "0.65 eV"}}, "failed": {"barrier for electrons": "an error in a change of 1.63 eV, against a bar of 0.50 and 1.60 for predicting no change"}}, "known_limit": "Against 12 measured cases on GaN and SiC, ten of this method's conduction edges were within about 0.8 eV, as often high as low. MgO's was about 3 eV too low, and that of an oxide of Al and Ti 1.5 eV too high. So a change in the barrier for electrons between insulators was no better than predicting none. Where our DFT code holds a lanthanide's 4f shell in the core, it uses pslibrary's PAW files with an added f projector. That projector was set by agreement with VASP, so a repeat in VASP isn't wholly independent.", "caveats": ["The learned potential treated Dy as Y. DFT has Dy with its 4f shell in the core, so the edges leave out any 4f levels.", "By our own rule, a cell is partly crystallised if its cations' strongest Bragg peak is over half a perfect crystal's. Glassy ones have 0.15 to 0.4 of it, and some lie between.", "The hybrid's gaps of these glasses can miss those of real films by about 2 eV either way. Silica's is 9.9 eV against a measured 8.9 (Afanas'ev and Stesmans, 2000), and MgO's barriers on GaN are 2.3 eV for holes and 0.1 for electrons, against a measured 1.2 and 2.8 (Supardan and colleagues, 2019)."], "quench_ps": 13.8, "partly_crystallised": false, "strongest_bragg_peak_of_the_cations": 0.248, "barriers_ev": {"electrons": 2.475, "holes": 0.492}, "r2scan_gap_at_one_k_point_ev": 1.921, "largest_force_left_ev_angstrom": 0.206, "structure_from_learned_potential": {"lattice_angstrom": [[9.567, 5.524, 0.0], [-9.567, 5.524, 0.0], [0.0, 0.0, 46.246]], "sites_fractional": [["Ga", 0.003, 0.5007, 0.6097], ["Ga", 0.1689, 0.8325, 0.6089], ["Ga", 0.0046, 0.0081, 0.6068], ["Ga", 0.1653, 0.3351, 0.6072], ["Ga", 0.3315, 0.6629, 0.6069], ["Ga", 0.3344, 0.1667, 0.6056], ["Ga", 0.4975, 0.4969, 0.6093], ["Ga", 0.6689, 0.8324, 0.5999], ["Ga", 0.5004, 0.9973, 0.6048], ["Ga", 0.6667, 0.3325, 0.5991], ["Ga", 0.8329, 0.6657, 0.6084], ["Ga", 0.8336, 0.1695, 0.6091], ["N", 0.1673, 0.6668, 0.5936], ["N", 0.3337, 0.9976, 0.5927], ["N", 0.17, 0.1708, 0.592], ["N", 0.3346, 0.5003, 0.5931], ["N", 0.5002, 0.83, 0.5922], ["N", 0.5011, 0.3348, 0.592], ["N", 0.6662, 0.6637, 0.5933], ["N", 0.8337, 0.0025, 0.5931], ["N", 0.6653, 0.1643, 0.5922], ["N", 0.8356, 0.5006, 0.5936], ["N", 0.0007, 0.8346, 0.5943], ["N", 0.9984, 0.3345, 0.593], ["Ga", 0.1665, 0.6667, 0.5513], ["Ga", 0.3322, 0.9991, 0.5506], ["Ga", 0.167, 0.1679, 0.5504], ["Ga", 0.3332, 0.4997, 0.5511], ["Ga", 0.4983, 0.832, 0.5495], ["Ga", 0.4983, 0.3337, 0.5497], ["Ga", 0.6664, 0.6641, 0.5504], ["Ga", 0.8354, 0.0023, 0.5501], ["Ga", 0.6671, 0.165, 0.5497], ["Ga", 0.8364, 0.5021, 0.5503], ["Ga", 0.0008, 0.8339, 0.5516], ["Ga", 0.0003, 0.3342, 0.5513], ["N", 0.0, 0.5, 0.5367], ["N", 0.1667, 0.8333, 0.5367], ["N", 0.0, 0.0, 0.5367], ["N", 0.1667, 0.3333, 0.5367], ["N", 0.3333, 0.6667, 0.5367], ["N", 0.3333, 0.1667, 0.5367], ["N", 0.5, 0.5, 0.5367], ["N", 0.6667, 0.8333, 0.5367], ["N", 0.5, 0.0, 0.5367], ["N", 0.6667, 0.3333, 0.5367], ["N", 0.8333, 0.6667, 0.5367], ["N", 0.8333, 0.1667, 0.5367], ["Ga", 0.0, 0.5, 0.4944], ["Ga", 0.1667, 0.8333, 0.4944], ["Ga", 0.0, 0.0, 0.4944], ["Ga", 0.1667, 0.3333, 0.4944], ["Ga", 0.3333, 0.6667, 0.4944], ["Ga", 0.3333, 0.1667, 0.4944], ["Ga", 0.5, 0.5, 0.4944], ["Ga", 0.6667, 0.8333, 0.4944], ["Ga", 0.5, 0.0, 0.4944], ["Ga", 0.6667, 0.3333, 0.4944], ["Ga", 0.8333, 0.6667, 0.4944], ["Ga", 0.8333, 0.1667, 0.4944], ["N", 0.1667, 0.6667, 0.4805], ["N", 0.3333, 1.0, 0.4805], ["N", 0.1667, 0.1667, 0.4805], ["N", 0.3333, 0.5, 0.4805], ["N", 0.5, 0.8333, 0.4805], ["N", 0.5, 0.3333, 0.4805], ["N", 0.6667, 0.6667, 0.4805], ["N", 0.8333, 1.0, 0.4805], ["N", 0.6667, 0.1667, 0.4805], ["N", 0.8333, 0.5, 0.4805], ["N", 0.0, 0.8333, 0.4805], ["N", 1.0, 0.3333, 0.4805], ["Ga", 0.1667, 0.6667, 0.4382], ["Ga", 0.3333, 1.0, 0.4382], ["Ga", 0.1667, 0.1667, 0.4382], ["Ga", 0.3333, 0.5, 0.4382], ["Ga", 0.5, 0.8333, 0.4382], ["Ga", 0.5, 0.3333, 0.4382], ["Ga", 0.6667, 0.6667, 0.4382], ["Ga", 0.8333, 1.0, 0.4382], ["Ga", 0.6667, 0.1667, 0.4382], ["Ga", 0.8333, 0.5, 0.4382], ["Ga", 0.0, 0.8333, 0.4382], ["Ga", 1.0, 0.3333, 0.4382], ["N", 0.0, 0.5, 0.4244], ["N", 0.1667, 0.8333, 0.4244], ["N", 0.0, 0.0, 0.4244], ["N", 0.1667, 0.3333, 0.4244], ["N", 0.3333, 0.6667, 0.4244], ["N", 0.3333, 0.1667, 0.4244], ["N", 0.5, 0.5, 0.4244], ["N", 0.6667, 0.8333, 0.4244], ["N", 0.5, 0.0, 0.4244], ["N", 0.6667, 0.3333, 0.4244], ["N", 0.8333, 0.6667, 0.4244], ["N", 0.8333, 0.1667, 0.4244], ["Ga", 0.0, 0.5, 0.3821], ["Ga", 0.1667, 0.8333, 0.3821], ["Ga", 0.0, 0.0, 0.3821], ["Ga", 0.1667, 0.3333, 0.3821], ["Ga", 0.3333, 0.6667, 0.3821], ["Ga", 0.3333, 0.1667, 0.3821], ["Ga", 0.5, 0.5, 0.3821], ["Ga", 0.6667, 0.8333, 0.3821], ["Ga", 0.5, 0.0, 0.3821], ["Ga", 0.6667, 0.3333, 0.3821], ["Ga", 0.8333, 0.6667, 0.3821], ["Ga", 0.8333, 0.1667, 0.3821], ["N", 0.1667, 0.6667, 0.3682], ["N", 0.3333, 1.0, 0.3682], ["N", 0.1667, 0.1667, 0.3682], ["N", 0.3333, 0.5, 0.3682], ["N", 0.5, 0.8333, 0.3682], ["N", 0.5, 0.3333, 0.3682], ["N", 0.6667, 0.6667, 0.3682], ["N", 0.8333, 1.0, 0.3682], ["N", 0.6667, 0.1667, 0.3682], ["N", 0.8333, 0.5, 0.3682], ["N", 0.0, 0.8333, 0.3682], ["N", 1.0, 0.3333, 0.3682], ["H", 0.3333, 1.0, 0.3462], ["H", 0.1667, 0.1667, 0.3462], ["H", 0.3333, 0.5, 0.3462], ["H", 0.5, 0.8333, 0.3462], ["H", 0.6667, 0.6667, 0.3462], ["H", 0.6667, 0.1667, 0.3462], ["H", 0.8333, 0.5, 0.3462], ["H", 0.0, 0.8333, 0.3462], ["H", 1.0, 0.3333, 0.3462], ["Ga", 0.0006, 0.5013, 0.9972], ["Ga", 0.1676, 0.8323, 0.9993], ["Ga", 0.0023, 0.0003, 0.0073], ["Ga", 0.1666, 0.3342, 0.9986], ["Ga", 0.3365, 0.6693, 0.9992], ["Ga", 0.3378, 0.1685, 0.9995], ["Ga", 0.4997, 0.4975, 0.001], ["Ga", 0.666, 0.8333, 0.0044], ["Ga", 0.5015, 0.0012, 0.0028], ["Ga", 0.6682, 0.3354, 0.9989], ["Ga", 0.8287, 0.6675, 0.9974], ["Ga", 0.8344, 0.1685, 0.9993], ["N", 0.1664, 0.6653, 0.0133], ["N", 0.3331, 0.0003, 0.0137], ["N", 0.17, 0.1676, 0.0136], ["N", 0.3345, 0.5003, 0.0136], ["N", 0.4999, 0.834, 0.0158], ["N", 0.5025, 0.3332, 0.0148], ["N", 0.6657, 0.6659, 0.0143], ["N", 0.8364, 0.004, 0.0147], ["N", 0.6698, 0.1705, 0.0138], ["N", 0.8338, 0.5035, 0.0122], ["N", 0.9985, 0.8308, 0.0135], ["N", 0.9979, 0.3337, 0.013], ["Ga", 0.1663, 0.6656, 0.0554], ["Ga", 0.3328, 0.9999, 0.0561], ["Ga", 0.1694, 0.1692, 0.0566], ["Ga", 0.3337, 0.5006, 0.0557], ["Ga", 0.4985, 0.8325, 0.0572], ["Ga", 0.501, 0.3334, 0.0564], ["Ga", 0.6668, 0.6654, 0.0565], ["Ga", 0.833, 0.0015, 0.0574], ["Ga", 0.6676, 0.1682, 0.0562], ["Ga", 0.8338, 0.5004, 0.055], ["Ga", 0.9997, 0.8307, 0.0565], ["Ga", 0.9998, 0.3341, 0.0554], ["N", 0.0, 0.5, 0.07], ["N", 0.1667, 0.8333, 0.07], ["N", 0.0, 0.0, 0.07], ["N", 0.1667, 0.3333, 0.07], ["N", 0.3333, 0.6667, 0.07], ["N", 0.3333, 0.1667, 0.07], ["N", 0.5, 0.5, 0.07], ["N", 0.6667, 0.8333, 0.07], ["N", 0.5, 0.0, 0.07], ["N", 0.6667, 0.3333, 0.07], ["N", 0.8333, 0.6667, 0.07], ["N", 0.8333, 0.1667, 0.07], ["Ga", 0.0, 0.5, 0.1123], ["Ga", 0.1667, 0.8333, 0.1123], ["Ga", 0.0, 0.0, 0.1123], ["Ga", 0.1667, 0.3333, 0.1123], ["Ga", 0.3333, 0.6667, 0.1123], ["Ga", 0.3333, 0.1667, 0.1123], ["Ga", 0.5, 0.5, 0.1123], ["Ga", 0.6667, 0.8333, 0.1123], ["Ga", 0.5, 0.0, 0.1123], ["Ga", 0.6667, 0.3333, 0.1123], ["Ga", 0.8333, 0.6667, 0.1123], ["Ga", 0.8333, 0.1667, 0.1123], ["N", 0.1667, 0.6667, 0.1262], ["N", 0.3333, 1.0, 0.1262], ["N", 0.1667, 0.1667, 0.1262], ["N", 0.3333, 0.5, 0.1262], ["N", 0.5, 0.8333, 0.1262], ["N", 0.5, 0.3333, 0.1262], ["N", 0.6667, 0.6667, 0.1262], ["N", 0.8333, 1.0, 0.1262], ["N", 0.6667, 0.1667, 0.1262], ["N", 0.8333, 0.5, 0.1262], ["N", 0.0, 0.8333, 0.1262], ["N", 1.0, 0.3333, 0.1262], ["Ga", 0.1667, 0.6667, 0.1685], ["Ga", 0.3333, 1.0, 0.1685], ["Ga", 0.1667, 0.1667, 0.1685], ["Ga", 0.3333, 0.5, 0.1685], ["Ga", 0.5, 0.8333, 0.1685], ["Ga", 0.5, 0.3333, 0.1685], ["Ga", 0.6667, 0.6667, 0.1685], ["Ga", 0.8333, 1.0, 0.1685], ["Ga", 0.6667, 0.1667, 0.1685], ["Ga", 0.8333, 0.5, 0.1685], ["Ga", 0.0, 0.8333, 0.1685], ["Ga", 1.0, 0.3333, 0.1685], ["N", 0.0, 0.5, 0.1823], ["N", 0.1667, 0.8333, 0.1823], ["N", 0.0, 0.0, 0.1823], ["N", 0.1667, 0.3333, 0.1823], ["N", 0.3333, 0.6667, 0.1823], ["N", 0.3333, 0.1667, 0.1823], ["N", 0.5, 0.5, 0.1823], ["N", 0.6667, 0.8333, 0.1823], ["N", 0.5, 0.0, 0.1823], ["N", 0.6667, 0.3333, 0.1823], ["N", 0.8333, 0.6667, 0.1823], ["N", 0.8333, 0.1667, 0.1823], ["Ga", 0.0, 0.5, 0.2246], ["Ga", 0.1667, 0.8333, 0.2246], ["Ga", 0.0, 0.0, 0.2246], ["Ga", 0.1667, 0.3333, 0.2246], ["Ga", 0.3333, 0.6667, 0.2246], ["Ga", 0.3333, 0.1667, 0.2246], ["Ga", 0.5, 0.5, 0.2246], ["Ga", 0.6667, 0.8333, 0.2246], ["Ga", 0.5, 0.0, 0.2246], ["Ga", 0.6667, 0.3333, 0.2246], ["Ga", 0.8333, 0.6667, 0.2246], ["Ga", 0.8333, 0.1667, 0.2246], ["N", 0.1667, 0.6667, 0.2385], ["N", 0.3333, 1.0, 0.2385], ["N", 0.1667, 0.1667, 0.2385], ["N", 0.3333, 0.5, 0.2385], ["N", 0.5, 0.8333, 0.2385], ["N", 0.5, 0.3333, 0.2385], ["N", 0.6667, 0.6667, 0.2385], ["N", 0.8333, 1.0, 0.2385], ["N", 0.6667, 0.1667, 0.2385], ["N", 0.8333, 0.5, 0.2385], ["N", 0.0, 0.8333, 0.2385], ["N", 1.0, 0.3333, 0.2385], ["H", 0.3333, 1.0, 0.2605], ["H", 0.1667, 0.1667, 0.2605], ["H", 0.3333, 0.5, 0.2605], ["H", 0.5, 0.8333, 0.2605], ["H", 0.6667, 0.6667, 0.2605], ["H", 0.6667, 0.1667, 0.2605], ["H", 0.8333, 0.5, 0.2605], ["H", 0.0, 0.8333, 0.2605], ["H", 1.0, 0.3333, 0.2605], ["Si", 0.447, 0.4358, 0.8912], ["Si", 0.9502, 0.8714, 0.8815], ["O", 0.833, 0.6643, 0.6476], ["O", 0.1755, 0.836, 0.6488], ["Dy", 0.6467, 0.6974, 0.9318], ["O", 0.4941, 0.4819, 0.6476], ["O", 0.9356, 0.1635, 0.8272], ["O", 0.4679, 0.5863, 0.8193], ["Dy", 0.0758, 0.2441, 0.8677], ["Dy", 0.6879, 0.8199, 0.7156], ["Dy", 0.5833, 0.0094, 0.8745], ["O", 0.7344, 0.7566, 0.7571], ["Si", 0.9955, 0.08, 0.7321], ["Dy", 0.0065, 0.6997, 0.8162], ["Dy", 0.7159, 0.0212, 0.786], ["O", 0.7965, 0.7741, 0.8971], ["O", 0.6378, 0.9948, 0.7382], ["O", 0.7171, 0.2292, 0.8869], ["Si", 0.465, 0.8302, 0.6634], ["O", 0.3293, 0.9957, 0.7474], ["O", 0.5905, 0.8069, 0.6726], ["O", 0.1661, 0.8366, 0.9601], ["O", 0.7812, 0.2437, 0.7835], ["O", 0.3135, 0.336, 0.8716], ["Dy", 0.2148, 0.3804, 0.7404], ["O", 0.0367, 0.3639, 0.9017], ["O", 0.1754, 0.7517, 0.8468], ["O", 0.525, 0.4842, 0.961], ["O", 0.0182, 0.0347, 0.6458], ["O", 0.6516, 0.3325, 0.9577], ["O", 0.1547, 0.3324, 0.9606], ["O", 0.4522, 0.6681, 0.7325], ["Dy", 0.7096, 0.2284, 0.7308], ["O", 0.0119, 0.5144, 0.6491], ["O", 0.3993, 0.9915, 0.8956], ["O", 0.6475, 0.6151, 0.7024], ["O", 0.8511, 0.3868, 0.7017], ["O", 0.6192, 0.3339, 0.753], ["O", 0.0731, 0.8524, 0.8966], ["Dy", 0.408, 0.8472, 0.7448], ["O", 0.4431, 0.972, 0.8374], ["Si", 0.091, 0.5992, 0.7628], ["Dy", 0.1101, 0.8842, 0.7358], ["Dy", 0.064, 0.5537, 0.873], ["O", 0.0775, 0.449, 0.7586], ["O", 0.1835, 0.6665, 0.9117], ["O", 0.1432, 0.1125, 0.7477], ["Dy", 0.0493, 0.0811, 0.8007], ["O", 0.6146, 0.9242, 0.9176], ["O", 0.4985, 0.3469, 0.9128], ["Si", 0.6565, 0.9824, 0.9499], ["Dy", 0.3697, 0.348, 0.8197], ["O", 0.1669, 0.7064, 0.736], ["O", 0.5018, 0.8236, 0.7858], ["Dy", 0.2047, 0.2049, 0.6712], ["O", 0.9795, 0.7043, 0.7005], ["O", 0.7565, 0.635, 0.8031], ["O", 0.9264, 0.8031, 0.8486], ["Dy", 0.9784, 0.3267, 0.6742], ["Si", 0.8236, 0.7833, 0.7859], ["Dy", 0.8463, 0.3253, 0.9261], ["Dy", 0.5193, 0.6199, 0.7732], ["O", 0.5888, 0.5205, 0.872], ["O", 0.5638, 0.8198, 0.8554], ["O", 0.3465, 0.1676, 0.6446], ["O", 0.9868, 0.4988, 0.9576], ["O", 0.8198, 0.183, 0.6469], ["O", 0.1606, 0.3416, 0.6464], ["Dy", 0.7217, 0.406, 0.7927], ["O", 0.9036, 0.0741, 0.7598], ["O", 0.2191, 0.1153, 0.8293], ["O", 0.8206, 0.6905, 0.9581], ["O", 0.3488, 0.6849, 0.6474], ["O", 0.8872, 0.4846, 0.8351], ["O", 0.3406, 0.3403, 0.7066], ["Dy", 0.3849, 0.0427, 0.6747], ["O", 0.3732, 0.1986, 0.9607], ["O", 0.5019, 0.9695, 0.6446], ["O", 0.3809, 0.8425, 0.6917], ["O", 0.1662, 0.3046, 0.7927], ["Dy", 0.0007, 0.8568, 0.6681], ["O", 0.7949, 0.1338, 0.9582], ["Dy", 0.0111, 0.3625, 0.8056], ["O", 0.8733, 0.511, 0.9005], ["Dy", 0.7725, 0.5303, 0.6869], ["O", 0.5237, 0.9911, 0.9632], ["O", 0.9257, 0.9335, 0.7139], ["O", 0.352, 0.6854, 0.9601], ["Dy", 0.3379, 0.8588, 0.9329], ["O", 0.5655, 0.3363, 0.8267], ["Dy", 0.151, 0.6564, 0.684], ["Dy", 0.2688, 0.9747, 0.8591], ["O", 0.1927, 0.0127, 0.695], ["O", 0.1406, 0.4531, 0.8445], ["Dy", 0.4052, 0.225, 0.738], ["O", 0.1884, 0.6753, 0.7914], ["O", 0.1982, 0.4972, 0.6984], ["O", 0.4063, 0.3965, 0.768], ["O", 0.0345, 0.2084, 0.7098], ["Dy", 0.9888, 0.6876, 0.9316], ["Dy", 0.6744, 0.7167, 0.8456], ["Dy", 0.7021, 0.3968, 0.8665], ["O", 0.5317, 0.1937, 0.7033], ["Dy", 0.3762, 0.7507, 0.826], ["O", 0.9909, 0.0323, 0.881], ["Dy", 0.2214, 0.502, 0.9326], ["Dy", 0.431, 0.5499, 0.6843], ["O", 0.7954, 0.8853, 0.8067], ["Si", 0.5082, 0.3355, 0.948], ["O", 0.4285, 0.5468, 0.911], ["O", 0.9927, 0.8536, 0.7816], ["O", 0.6779, 0.8587, 0.9647], ["O", 0.9397, 0.5746, 0.7732]]}, "structure_after_r2scan": {"lattice_angstrom": [[9.567, 5.524, 0.0], [-9.567, 5.524, 0.0], [0.0, 0.0, 46.246]], "sites_fractional": [["Ga", 0.0026, 0.4994, 0.6102], ["Ga", 0.1682, 0.831, 0.6094], ["Ga", 0.0066, 0.009, 0.6069], ["Ga", 0.1641, 0.3348, 0.607], ["Ga", 0.3309, 0.6627, 0.6068], ["Ga", 0.3377, 0.1633, 0.6055], ["Ga", 0.4914, 0.4921, 0.6098], ["Ga", 0.6685, 0.8321, 0.6012], ["Ga", 0.4993, 0.9977, 0.6054], ["Ga", 0.6673, 0.3322, 0.5998], ["Ga", 0.8329, 0.6651, 0.6089], ["Ga", 0.8332, 0.1686, 0.6097], ["N", 0.1663, 0.6654, 0.5937], ["N", 0.3324, 0.9941, 0.5923], ["N", 0.1738, 0.1717, 0.5922], ["N", 0.3327, 0.5002, 0.5927], ["N", 0.5004, 0.8306, 0.5925], ["N", 0.5017, 0.3343, 0.592], ["N", 0.663, 0.6611, 0.5944], ["N", 0.834, 0.0016, 0.5934], ["N", 0.6649, 0.1638, 0.5925], ["N", 0.8359, 0.5004, 0.5938], ["N", 0.0003, 0.8342, 0.5944], ["N", 0.9968, 0.3333, 0.593], ["Ga", 0.1662, 0.6665, 0.5516], ["Ga", 0.332, 0.9984, 0.5506], ["Ga", 0.1677, 0.1681, 0.5507], ["Ga", 0.3329, 0.4998, 0.5511], ["Ga", 0.4986, 0.8322, 0.55], ["Ga", 0.4986, 0.3337, 0.55], ["Ga", 0.666, 0.6639, 0.551], ["Ga", 0.8352, 0.0021, 0.5506], ["Ga", 0.667, 0.165, 0.5501], ["Ga", 0.8364, 0.502, 0.5507], ["Ga", 0.001, 0.8339, 0.5519], ["Ga", 0.9999, 0.3341, 0.5514], ["N", 0.0, 0.5, 0.5367], ["N", 0.1667, 0.8333, 0.5367], ["N", 0.0, 0.0, 0.5367], ["N", 0.1667, 0.3333, 0.5367], ["N", 0.3333, 0.6667, 0.5367], ["N", 0.3333, 0.1667, 0.5367], ["N", 0.5, 0.5, 0.5367], ["N", 0.6667, 0.8333, 0.5367], ["N", 0.5, 0.0, 0.5367], ["N", 0.6667, 0.3333, 0.5367], ["N", 0.8333, 0.6667, 0.5367], ["N", 0.8333, 0.1667, 0.5367], ["Ga", 0.0, 0.5, 0.4944], ["Ga", 0.1667, 0.8333, 0.4944], ["Ga", 0.0, 0.0, 0.4944], ["Ga", 0.1667, 0.3333, 0.4944], ["Ga", 0.3333, 0.6667, 0.4944], ["Ga", 0.3333, 0.1667, 0.4944], ["Ga", 0.5, 0.5, 0.4944], ["Ga", 0.6667, 0.8333, 0.4944], ["Ga", 0.5, 0.0, 0.4944], ["Ga", 0.6667, 0.3333, 0.4944], ["Ga", 0.8333, 0.6667, 0.4944], ["Ga", 0.8333, 0.1667, 0.4944], ["N", 0.1667, 0.6667, 0.4805], ["N", 0.3333, 1.0, 0.4805], ["N", 0.1667, 0.1667, 0.4805], ["N", 0.3333, 0.5, 0.4805], ["N", 0.5, 0.8333, 0.4805], ["N", 0.5, 0.3333, 0.4805], ["N", 0.6667, 0.6667, 0.4805], ["N", 0.8333, 1.0, 0.4805], ["N", 0.6667, 0.1667, 0.4805], ["N", 0.8333, 0.5, 0.4805], ["N", 0.0, 0.8333, 0.4805], ["N", 1.0, 0.3333, 0.4805], ["Ga", 0.1667, 0.6667, 0.4382], ["Ga", 0.3333, 1.0, 0.4382], ["Ga", 0.1667, 0.1667, 0.4382], ["Ga", 0.3333, 0.5, 0.4382], ["Ga", 0.5, 0.8333, 0.4382], ["Ga", 0.5, 0.3333, 0.4382], ["Ga", 0.6667, 0.6667, 0.4382], ["Ga", 0.8333, 1.0, 0.4382], ["Ga", 0.6667, 0.1667, 0.4382], ["Ga", 0.8333, 0.5, 0.4382], ["Ga", 0.0, 0.8333, 0.4382], ["Ga", 1.0, 0.3333, 0.4382], ["N", 0.0, 0.5, 0.4244], ["N", 0.1667, 0.8333, 0.4244], ["N", 0.0, 0.0, 0.4244], ["N", 0.1667, 0.3333, 0.4244], ["N", 0.3333, 0.6667, 0.4244], ["N", 0.3333, 0.1667, 0.4244], ["N", 0.5, 0.5, 0.4244], ["N", 0.6667, 0.8333, 0.4244], ["N", 0.5, 0.0, 0.4244], ["N", 0.6667, 0.3333, 0.4244], ["N", 0.8333, 0.6667, 0.4244], ["N", 0.8333, 0.1667, 0.4244], ["Ga", 0.0, 0.5, 0.3821], ["Ga", 0.1667, 0.8333, 0.3821], ["Ga", 0.0, 0.0, 0.3821], ["Ga", 0.1667, 0.3333, 0.3821], ["Ga", 0.3333, 0.6667, 0.3821], ["Ga", 0.3333, 0.1667, 0.3821], ["Ga", 0.5, 0.5, 0.3821], ["Ga", 0.6667, 0.8333, 0.3821], ["Ga", 0.5, 0.0, 0.3821], ["Ga", 0.6667, 0.3333, 0.3821], ["Ga", 0.8333, 0.6667, 0.3821], ["Ga", 0.8333, 0.1667, 0.3821], ["N", 0.1667, 0.6667, 0.3682], ["N", 0.3333, 1.0, 0.3682], ["N", 0.1667, 0.1667, 0.3682], ["N", 0.3333, 0.5, 0.3682], ["N", 0.5, 0.8333, 0.3682], ["N", 0.5, 0.3333, 0.3682], ["N", 0.6667, 0.6667, 0.3682], ["N", 0.8333, 1.0, 0.3682], ["N", 0.6667, 0.1667, 0.3682], ["N", 0.8333, 0.5, 0.3682], ["N", 0.0, 0.8333, 0.3682], ["N", 1.0, 0.3333, 0.3682], ["H", 0.3333, 1.0, 0.3462], ["H", 0.1667, 0.1667, 0.3462], ["H", 0.3333, 0.5, 0.3462], ["H", 0.5, 0.8333, 0.3462], ["H", 0.6667, 0.6667, 0.3462], ["H", 0.6667, 0.1667, 0.3462], ["H", 0.8333, 0.5, 0.3462], ["H", 0.0, 0.8333, 0.3462], ["H", 1.0, 0.3333, 0.3462], ["Ga", 0.0001, 0.5013, 0.9969], ["Ga", 0.1674, 0.8327, 0.9991], ["Ga", 0.0022, 0.0011, 0.0066], ["Ga", 0.166, 0.3348, 0.9984], ["Ga", 0.3358, 0.6692, 0.9989], ["Ga", 0.3376, 0.1693, 0.9992], ["Ga", 0.4994, 0.498, 0.0006], ["Ga", 0.6656, 0.8335, 0.0037], ["Ga", 0.5012, 0.0014, 0.0026], ["Ga", 0.6674, 0.3357, 0.9985], ["Ga", 0.8281, 0.6681, 0.9968], ["Ga", 0.8338, 0.1688, 0.9989], ["N", 0.1661, 0.6656, 0.0132], ["N", 0.3331, 0.0011, 0.0136], ["N", 0.1699, 0.1681, 0.0135], ["N", 0.3344, 0.5008, 0.0135], ["N", 0.4998, 0.8342, 0.0156], ["N", 0.5025, 0.334, 0.0147], ["N", 0.6655, 0.6666, 0.0141], ["N", 0.8359, 0.0042, 0.0143], ["N", 0.6695, 0.1711, 0.0137], ["N", 0.8332, 0.5039, 0.012], ["N", 0.998, 0.8314, 0.0133], ["N", 0.997, 0.3336, 0.013], ["Ga", 0.1663, 0.6656, 0.0552], ["Ga", 0.3328, 0.0001, 0.0559], ["Ga", 0.1693, 0.1692, 0.0564], ["Ga", 0.3337, 0.5006, 0.0555], ["Ga", 0.4985, 0.8324, 0.0569], ["Ga", 0.5011, 0.3336, 0.0562], ["Ga", 0.6667, 0.6655, 0.0562], ["Ga", 0.8329, 0.0016, 0.0571], ["Ga", 0.6676, 0.1684, 0.0559], ["Ga", 0.8337, 0.5004, 0.0547], ["Ga", 0.9995, 0.8307, 0.0562], ["Ga", 0.9996, 0.3341, 0.0552], ["N", 0.0, 0.5, 0.07], ["N", 0.1667, 0.8333, 0.07], ["N", 0.0, 0.0, 0.07], ["N", 0.1667, 0.3333, 0.07], ["N", 0.3333, 0.6667, 0.07], ["N", 0.3333, 0.1667, 0.07], ["N", 0.5, 0.5, 0.07], ["N", 0.6667, 0.8333, 0.07], ["N", 0.5, 0.0, 0.07], ["N", 0.6667, 0.3333, 0.07], ["N", 0.8333, 0.6667, 0.07], ["N", 0.8333, 0.1667, 0.07], ["Ga", 0.0, 0.5, 0.1123], ["Ga", 0.1667, 0.8333, 0.1123], ["Ga", 0.0, 0.0, 0.1123], ["Ga", 0.1667, 0.3333, 0.1123], ["Ga", 0.3333, 0.6667, 0.1123], ["Ga", 0.3333, 0.1667, 0.1123], ["Ga", 0.5, 0.5, 0.1123], ["Ga", 0.6667, 0.8333, 0.1123], ["Ga", 0.5, 0.0, 0.1123], ["Ga", 0.6667, 0.3333, 0.1123], ["Ga", 0.8333, 0.6667, 0.1123], ["Ga", 0.8333, 0.1667, 0.1123], ["N", 0.1667, 0.6667, 0.1262], ["N", 0.3333, 1.0, 0.1262], ["N", 0.1667, 0.1667, 0.1262], ["N", 0.3333, 0.5, 0.1262], ["N", 0.5, 0.8333, 0.1262], ["N", 0.5, 0.3333, 0.1262], ["N", 0.6667, 0.6667, 0.1262], ["N", 0.8333, 1.0, 0.1262], ["N", 0.6667, 0.1667, 0.1262], ["N", 0.8333, 0.5, 0.1262], ["N", 0.0, 0.8333, 0.1262], ["N", 1.0, 0.3333, 0.1262], ["Ga", 0.1667, 0.6667, 0.1685], ["Ga", 0.3333, 1.0, 0.1685], ["Ga", 0.1667, 0.1667, 0.1685], ["Ga", 0.3333, 0.5, 0.1685], ["Ga", 0.5, 0.8333, 0.1685], ["Ga", 0.5, 0.3333, 0.1685], ["Ga", 0.6667, 0.6667, 0.1685], ["Ga", 0.8333, 1.0, 0.1685], ["Ga", 0.6667, 0.1667, 0.1685], ["Ga", 0.8333, 0.5, 0.1685], ["Ga", 0.0, 0.8333, 0.1685], ["Ga", 1.0, 0.3333, 0.1685], ["N", 0.0, 0.5, 0.1823], ["N", 0.1667, 0.8333, 0.1823], ["N", 0.0, 0.0, 0.1823], ["N", 0.1667, 0.3333, 0.1823], ["N", 0.3333, 0.6667, 0.1823], ["N", 0.3333, 0.1667, 0.1823], ["N", 0.5, 0.5, 0.1823], ["N", 0.6667, 0.8333, 0.1823], ["N", 0.5, 0.0, 0.1823], ["N", 0.6667, 0.3333, 0.1823], ["N", 0.8333, 0.6667, 0.1823], ["N", 0.8333, 0.1667, 0.1823], ["Ga", 0.0, 0.5, 0.2246], ["Ga", 0.1667, 0.8333, 0.2246], ["Ga", 0.0, 0.0, 0.2246], ["Ga", 0.1667, 0.3333, 0.2246], ["Ga", 0.3333, 0.6667, 0.2246], ["Ga", 0.3333, 0.1667, 0.2246], ["Ga", 0.5, 0.5, 0.2246], ["Ga", 0.6667, 0.8333, 0.2246], ["Ga", 0.5, 0.0, 0.2246], ["Ga", 0.6667, 0.3333, 0.2246], ["Ga", 0.8333, 0.6667, 0.2246], ["Ga", 0.8333, 0.1667, 0.2246], ["N", 0.1667, 0.6667, 0.2385], ["N", 0.3333, 1.0, 0.2385], ["N", 0.1667, 0.1667, 0.2385], ["N", 0.3333, 0.5, 0.2385], ["N", 0.5, 0.8333, 0.2385], ["N", 0.5, 0.3333, 0.2385], ["N", 0.6667, 0.6667, 0.2385], ["N", 0.8333, 1.0, 0.2385], ["N", 0.6667, 0.1667, 0.2385], ["N", 0.8333, 0.5, 0.2385], ["N", 0.0, 0.8333, 0.2385], ["N", 1.0, 0.3333, 0.2385], ["H", 0.3333, 1.0, 0.2605], ["H", 0.1667, 0.1667, 0.2605], ["H", 0.3333, 0.5, 0.2605], ["H", 0.5, 0.8333, 0.2605], ["H", 0.6667, 0.6667, 0.2605], ["H", 0.6667, 0.1667, 0.2605], ["H", 0.8333, 0.5, 0.2605], ["H", 0.0, 0.8333, 0.2605], ["H", 1.0, 0.3333, 0.2605], ["Si", 0.4448, 0.4392, 0.8909], ["Si", 0.9497, 0.8779, 0.881], ["O", 0.8323, 0.662, 0.648], ["O", 0.1695, 0.8279, 0.6491], ["Dy", 0.6473, 0.698, 0.9306], ["O", 0.4517, 0.4516, 0.6473], ["O", 0.9312, 0.1594, 0.8273], ["O", 0.4696, 0.5878, 0.819], ["Dy", 0.0755, 0.2474, 0.8672], ["Dy", 0.6925, 0.8211, 0.7143], ["Dy", 0.5783, 0.0133, 0.8745], ["O", 0.7229, 0.7405, 0.7558], ["Si", 0.9969, 0.0775, 0.7331], ["Dy", 0.0088, 0.708, 0.8163], ["Dy", 0.7189, 0.021, 0.7856], ["O", 0.792, 0.7783, 0.8948], ["O", 0.6457, 0.0033, 0.7373], ["O", 0.7143, 0.2313, 0.8866], ["Si", 0.4639, 0.8299, 0.6626], ["O", 0.3531, 0.0136, 0.7364], ["O", 0.5934, 0.8097, 0.6705], ["O", 0.1657, 0.8364, 0.96], ["O", 0.791, 0.2455, 0.7817], ["O", 0.3121, 0.3417, 0.8711], ["Dy", 0.2119, 0.3745, 0.7407], ["O", 0.0344, 0.3651, 0.9012], ["O", 0.1742, 0.75, 0.8473], ["O", 0.5253, 0.4857, 0.9608], ["O", 0.0302, 0.0416, 0.6453], ["O", 0.6499, 0.3323, 0.9573], ["O", 0.1544, 0.3324, 0.9605], ["O", 0.4674, 0.6862, 0.7295], ["Dy", 0.7185, 0.2364, 0.7309], ["O", 0.0085, 0.5085, 0.6496], ["O", 0.3946, 0.9919, 0.896], ["O", 0.6494, 0.6162, 0.6997], ["O", 0.8709, 0.398, 0.7038], ["O", 0.6289, 0.3415, 0.7538], ["O", 0.0656, 0.8481, 0.8962], ["Dy", 0.417, 0.8547, 0.7431], ["O", 0.4378, 0.9786, 0.838], ["Si", 0.1342, 0.6337, 0.7667], ["Dy", 0.122, 0.895, 0.7344], ["Dy", 0.0579, 0.5526, 0.8724], ["O", 0.1989, 0.5303, 0.7696], ["O", 0.1783, 0.6658, 0.9118], ["O", 0.1503, 0.1142, 0.7462], ["Dy", 0.0398, 0.0668, 0.8035], ["O", 0.6114, 0.9257, 0.9172], ["O", 0.4968, 0.3494, 0.9125], ["Si", 0.6542, 0.982, 0.9495], ["Dy", 0.3687, 0.3473, 0.8182], ["O", 0.1713, 0.7107, 0.7353], ["O", 0.5029, 0.8302, 0.7848], ["Dy", 0.2336, 0.2201, 0.6672], ["O", 0.9824, 0.7092, 0.7012], ["O", 0.7697, 0.6315, 0.802], ["O", 0.9381, 0.8265, 0.8468], ["Dy", 0.9812, 0.3211, 0.6751], ["Si", 0.8191, 0.7747, 0.7837], ["Dy", 0.8437, 0.3247, 0.9252], ["Dy", 0.5056, 0.625, 0.7726], ["O", 0.5874, 0.5263, 0.8723], ["O", 0.5672, 0.8309, 0.8531], ["O", 0.3622, 0.1574, 0.6441], ["O", 0.9875, 0.4974, 0.9573], ["O", 0.8178, 0.1794, 0.6475], ["O", 0.1516, 0.3366, 0.6458], ["Dy", 0.7297, 0.4059, 0.7942], ["O", 0.9033, 0.0558, 0.7614], ["O", 0.2197, 0.1174, 0.8303], ["O", 0.8195, 0.6917, 0.9575], ["O", 0.3477, 0.6833, 0.6471], ["O", 0.8822, 0.4949, 0.8376], ["O", 0.3404, 0.3459, 0.7064], ["Dy", 0.396, 0.048, 0.6798], ["O", 0.3719, 0.2006, 0.9605], ["O", 0.4971, 0.9707, 0.6451], ["O", 0.3813, 0.8389, 0.6913], ["O", 0.1554, 0.285, 0.7915], ["Dy", 0.0043, 0.8614, 0.6682], ["O", 0.7922, 0.1337, 0.9579], ["Dy", 0.0169, 0.361, 0.8038], ["O", 0.8689, 0.5101, 0.9012], ["Dy", 0.7788, 0.5301, 0.6879], ["O", 0.5212, 0.9893, 0.9632], ["O", 0.9317, 0.9351, 0.7136], ["O", 0.3494, 0.6835, 0.9598], ["Dy", 0.3356, 0.8568, 0.9327], ["O", 0.5661, 0.3394, 0.8262], ["Dy", 0.1468, 0.6528, 0.6847], ["Dy", 0.2606, 0.9736, 0.8601], ["O", 0.1951, 0.0222, 0.6927], ["O", 0.1322, 0.4515, 0.8429], ["Dy", 0.42, 0.245, 0.7366], ["O", 0.214, 0.7644, 0.7891], ["O", 0.1991, 0.4962, 0.6993], ["O", 0.4045, 0.4003, 0.7672], ["O", 0.02, 0.2113, 0.7142], ["Dy", 0.9886, 0.687, 0.9313], ["Dy", 0.6713, 0.7202, 0.8445], ["Dy", 0.6981, 0.4009, 0.8669], ["O", 0.5567, 0.2328, 0.7005], ["Dy", 0.3766, 0.7662, 0.8251], ["O", 0.9959, 0.0398, 0.8829], ["Dy", 0.2169, 0.5009, 0.9321], ["Dy", 0.4299, 0.5549, 0.6851], ["O", 0.7857, 0.8723, 0.8051], ["Si", 0.5071, 0.3367, 0.9477], ["O", 0.426, 0.5487, 0.9113], ["O", 0.9884, 0.8478, 0.7789], ["O", 0.6762, 0.8578, 0.9639], ["O", 0.974, 0.5473, 0.779]]}, "definitions": "The barrier for holes is the channel's valence edge less the insulator's, and that for electrons is the insulator's conduction edge less the channel's. By our own rule, the glass's valence edge passes over one filled level for every 20 anions, which in oxides usually puts it 0.2 to 0.7 eV under the highest, and with nitrogen can put it further. Its conduction edge passes over up to as many empty levels that are spread over fewer than ten atoms.", "run_times": ["r²SCAN and HSE06 on the channel's crystal in our DFT code (4 atoms): 11 s on 16 vCPUs (Intel Xeon).", "melt, quench and vibrations of the glass with PET-MAD, 6 runs (104 atoms): 2,718 to 3,386 s each on 4 vCPUs (AMD EPYC).", "r²SCAN relaxation of the glass in our DFT code, 6 runs (104 atoms): 102 to 587 s each on 16 vCPUs (AMD EPYC, Intel Xeon).", "levels of the glass in our DFT code, once with HSE06 and twice with dielectric-dependent PBE0, 6 runs (104 atoms): 257 to 673 s each on 16 vCPUs (AMD EPYC, Intel Xeon).", "melt and quench of the insulator on the channel with PET-MAD, 10 runs (281 atoms): 924 to 1,622 s each on 16 vCPUs (AMD EPYC, Intel Xeon).", "r²SCAN relaxation of the stack in our DFT code, 10 runs (371 atoms): 361 to 943 s each on 16 vCPUs (AMD EPYC, Intel Xeon)."]}